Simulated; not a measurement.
{"formula": "Ca2Ir2GaGe3", "space_group": "Cm", "property": "Bader charges", "method": {"name": "r²SCAN, with Bader's analysis of the density", "program": "our DFT code", "known_error": "In our tests on over 100 crystals, our DFT code's and VASP's mean charges of an element differed by 0.01 e in the median, and by about 0.3 e at most, in perchlorates, where our DFT code's match a calculation with all the electrons."}, "notes": ["Sites are numbered by element in the order of the structure's list, and are given only where an element's atoms differ by 0.05 e or more.", "A Bader charge is not an oxidation state: in a salt it's usually smaller, and in an alloy it also counts how the atoms share the space.", "Our own script averages the atoms' charges, and gives any maximum of the density on a bond between two like atoms of a non-metal or metalloid to those atoms.", "Electrons between the atoms, as in an electride, count as an atom's unless the density has a maximum there.", "The values leave out spin–orbit coupling."], "values": {"mean_charges_e": {"Ca": 1.39, "Ir": -1.38, "Ga": 0.17, "Ge": -0.06}, "charges_of_unlike_sites_e": {"Ir1": -1.35, "Ir2": -1.42, "Ge1": -0.03, "Ge2": -0.03, "Ge3": -0.12}, "mean_basin_volumes_Å3": {"Ca": 13.3, "Ir": 23.9, "Ga": 18.0, "Ge": 19.7}}, "structure": {"cell": {"a": 10.598, "b": 4.117, "c": 6.935, "beta": 90.52}, "sites": [["Ca", "2a", 0, 0, 0], ["Ca", "2a", 0.135, 0, 0.5032], ["Ir", "2a", 0.2782, 0, 0.9972], ["Ir", "2a", 0.8568, 0, 0.5095], ["Ga", "2a", 0.4163, 0, 0.3025], ["Ge", "2a", 0.4173, 0, 0.6985], ["Ge", "2a", 0.7167, 0, 0.8051], ["Ge", "2a", 0.7232, 0, 0.2047]], "relaxed_in": "r²SCAN", "starting_structure": "a calculated one from the Open Quantum Materials Database"}, "ground_state": {"method": "r²SCAN", "program": "our DFT code", "energy_above_hull_meV_per_atom": 53, "magnetic_order": "none"}, "run_times": {"this_property": ["Our DFT code, r²SCAN single point with Bader charges (8 atoms, 576 k-points): 17 s on 16 vCPUs (AMD EPYC)."]}}